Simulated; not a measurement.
{"material": "amorphous La₀.₉Lu₀.₁O₀.₉₁N₀.₃₉ on GaP", "family": "amorphous insulators on silicon, germanium and other cubic channels", "design": {"channel": "GaP", "host": "La", "guest": "Lu", "share": 0.1, "nitrogen": 0.3}, "what": "one cell of amorphous La₀.₉Lu₀.₁O₀.₉₁N₀.₃₉", "formula": "La36Lu4N16O36", "method": "Quenched from the melt with the learned potential PET-MAD, which also gave the vibrations, and relaxed with its cell in r²SCAN (our DFT code). The gap with vibrations is from one snapshot, so its difference from the gap at rest is noisy. A gap is at Γ. It passes over one filled level for every 20 anions, and up to as many empty ones that are spread over fewer than ten atoms. The optical permittivity is from r²SCAN in VASP.", "check_against_measurements": {"summary": "This method failed its check, against internal photoemission from one group on 12 channels and photoemission from seven groups on silicon. Between channels, a change in the insulator's conduction edge over the channel's valence edge was 0.68 eV off (root mean square), where 0.5 was allowed and predicting no change gives 0.70. A change of insulator was 0.69 eV off for electrons, against 0.64, and 0.87 for holes, against 0.92. Without silica, both were about twice as far off as predicting no change. Against internal photoemission, the conduction edges of insulators other than silica lay 0.5 eV too low on silicon, on average, and 0.5 eV too high on germanium. Barriers for holes were 0.7 eV too high on average, and Al₂O₃'s and HfO₂'s on silicon 0.9 to 2.3 eV too high. Nine of the alloy channels weren't compared, SiGe among them. The channel's gap, which the barrier for electrons subtracts, is unchecked, as are the density, the permittivity and the bonds.", "properties": {}}, "caveats": ["By our own rule, a cell is partly crystallised if its cations' strongest Bragg peak is over half a perfect crystal's. Glassy ones have 0.15 to 0.4 of it, and some lie between.", "The hybrid's gaps of these glasses can miss those of real films by about 2 eV either way. Silica's is 9.9 eV against a measured 8.9 (Afanas'ev and Stesmans, 2000)."], "quench_ps": 13.8, "partly_crystallised": false, "density_g_cm3": 6.098, "optical_permittivity_zz": 4.958, "gap_ev": {"r2scan": 2.068, "hse06": 2.763, "dielectric_dependent_pbe0": 3.151, "dielectric_dependent_pbe0_with_vibrations": 2.882}, "cations": {"La": {"anions_around": 5.472, "median_bond_angstrom": 2.469}, "Lu": {"anions_around": 5.25, "median_bond_angstrom": 2.256}}, "largest_force_left_ev_angstrom": 0.028, "structure_from_learned_potential": {"lattice_angstrom": [[12.014, 0.0, 0.0], [0.0, 12.014, 0.0], [0.0, 0.0, 12.014]], "sites_fractional": [["N", 0.9367, 0.1271, 0.5584], ["La", 0.7576, 0.1389, 0.6592], ["O", 0.2056, 0.6141, 0.109], ["O", 0.3588, 0.4651, 0.2349], ["O", 0.5158, 0.0993, 0.2685], ["O", 0.0876, 0.737, 0.2851], ["O", 0.8418, 0.8175, 0.286], ["La", 0.0817, 0.403, 0.9137], ["La", 0.54, 0.4966, 0.1465], ["La", 0.9071, 0.6413, 0.3923], ["N", 0.7381, 0.5884, 0.2911], ["N", 0.0917, 0.2819, 0.7601], ["La", 0.2887, 0.8752, 0.75], ["La", 0.3465, 0.1094, 0.3769], ["Lu", 0.0708, 0.1305, 0.4261], ["N", 0.8862, 0.9978, 0.8257], ["O", 0.5705, 0.3979, 0.7431], ["La", 0.2233, 0.1606, 0.6668], ["O", 0.7153, 0.7517, 0.8639], ["La", 0.0015, 0.1599, 0.1712], ["La", 0.5212, 0.9437, 0.5776], ["O", 0.4303, 0.2897, 0.4139], ["O", 0.9097, 0.7961, 0.5222], ["N", 0.7231, 0.9493, 0.6096], ["O", 0.9366, 0.7558, 0.7597], ["La", 0.0506, 0.6414, 0.6608], ["N", 0.4174, 0.1059, 0.5593], ["O", 0.646, 0.3372, 0.177], ["La", 0.411, 0.6245, 0.5951], ["O", 0.7704, 0.1265, 0.2892], ["La", 0.9775, 0.1579, 0.8797], ["La", 0.6048, 0.6818, 0.3899], ["La", 0.8802, 0.6245, 0.9061], ["N", 0.1835, 0.198, 0.2752], ["O", 0.3978, 0.6273, 0.7911], ["N", 0.0509, 0.9922, 0.0787], ["La", 0.6209, 0.243, 0.3548], ["O", 0.9751, 0.5086, 0.2711], ["La", 0.0222, 0.8727, 0.9177], ["O", 0.6133, 0.8755, 0.3823], ["O", 0.3857, 0.2327, 0.7598], ["La", 0.3857, 0.4133, 0.811], ["O", 0.3535, 0.1274, 0.0471], ["N", 0.0915, 0.5935, 0.8419], ["La", 0.713, 0.4594, 0.6161], ["O", 0.1085, 0.2475, 0.0372], ["La", 0.5159, 0.9139, 0.2208], ["O", 0.9863, 0.0126, 0.3199], ["O", 0.145, 0.8022, 0.63], ["O", 0.233, 0.8378, 0.9448], ["O", 0.8434, 0.2813, 0.77], ["La", 0.9798, 0.3236, 0.6143], ["La", 0.7446, 0.7483, 0.1307], ["N", 0.6164, 0.6343, 0.5856], ["O", 0.314, 0.8999, 0.2623], ["O", 0.2763, 0.6065, 0.439], ["N", 0.6553, 0.9334, 0.0774], ["La", 0.6921, 0.1316, 0.1092], ["La", 0.4545, 0.1053, 0.8805], ["N", 0.3737, 0.8132, 0.5605], ["N", 0.9371, 0.7507, 0.0681], ["La", 0.2732, 0.401, 0.4221], ["Lu", 0.9933, 0.8694, 0.2114], ["La", 0.8233, 0.4399, 0.1696], ["N", 0.6389, 0.1514, 0.9014], ["La", 0.7014, 0.3361, 0.8942], ["La", 0.995, 0.9502, 0.6503], ["O", 0.3624, 0.4217, 0.5995], ["La", 0.2542, 0.6413, 0.9309], ["N", 0.1474, 0.0099, 0.7743], ["La", 0.8052, 0.9667, 0.4087], ["La", 0.3064, 0.6593, 0.2564], ["Lu", 0.4794, 0.2742, 0.5941], ["O", 0.484, 0.941, 0.7846], ["La", 0.6948, 0.9457, 0.8768], ["O", 0.9114, 0.5245, 0.5672], ["O", 0.1427, 0.2775, 0.5119], ["O", 0.4989, 0.6939, 0.2162], ["O", 0.8511, 0.2382, 0.0459], ["O", 0.5139, 0.4612, 0.9633], ["La", 0.7677, 0.7665, 0.6545], ["O", 0.7574, 0.5184, 0.7984], ["O", 0.953, 0.4972, 0.0371], ["O", 0.1818, 0.0217, 0.4976], ["La", 0.5933, 0.6067, 0.8537], ["La", 0.2755, 0.2934, 0.1207], ["La", 0.2174, 0.8345, 0.4523], ["O", 0.7127, 0.5668, 0.0398], ["Lu", 0.039, 0.6153, 0.146], ["O", 0.2645, 0.4278, 0.9617], ["N", 0.6579, 0.2765, 0.5444], ["La", 0.2432, 0.978, 0.0882]]}, "structure_after_r2scan": {"lattice_angstrom": [[12.225, -0.114, -0.275], [-0.114, 11.711, 0.056], [-0.275, 0.056, 12.372]], "sites_fractional": [["N", 0.9547, 0.1217, 0.5553], ["La", 0.7842, 0.1358, 0.656], ["O", 0.184, 0.5674, 0.1111], ["O", 0.3576, 0.4635, 0.229], ["O", 0.5142, 0.0989, 0.2769], ["O", 0.1117, 0.7442, 0.2543], ["O", 0.8657, 0.8008, 0.2922], ["La", 0.0619, 0.4129, 0.9056], ["La", 0.53, 0.5017, 0.1516], ["La", 0.8822, 0.6311, 0.4061], ["N", 0.7162, 0.5792, 0.3034], ["N", 0.1429, 0.3016, 0.7454], ["La", 0.2932, 0.8461, 0.7563], ["La", 0.3474, 0.1121, 0.3639], ["Lu", 0.0726, 0.1271, 0.4159], ["N", 0.9066, 0.9934, 0.8191], ["O", 0.5254, 0.4591, 0.7114], ["La", 0.2442, 0.144, 0.6438], ["O", 0.6934, 0.7535, 0.8498], ["La", 0.0096, 0.1615, 0.1565], ["La", 0.5136, 0.9652, 0.6005], ["O", 0.4407, 0.3113, 0.4146], ["O", 0.8978, 0.7878, 0.5316], ["N", 0.7187, 0.9667, 0.5885], ["O", 0.9225, 0.7443, 0.7654], ["La", 0.037, 0.6368, 0.6755], ["N", 0.4147, 0.1193, 0.5454], ["O", 0.633, 0.3347, 0.1932], ["La", 0.4272, 0.617, 0.6003], ["O", 0.7517, 0.1265, 0.3126], ["La", 0.0477, 0.1318, 0.8595], ["La", 0.5808, 0.6658, 0.3896], ["La", 0.8473, 0.6303, 0.9159], ["N", 0.184, 0.2042, 0.2608], ["O", 0.3737, 0.6439, 0.781], ["N", 0.0665, 0.9874, 0.0685], ["La", 0.6198, 0.2478, 0.3759], ["O", 0.9561, 0.5199, 0.2726], ["La", 0.0382, 0.8465, 0.9224], ["O", 0.6405, 0.8446, 0.3448], ["O", 0.4003, 0.2395, 0.7499], ["La", 0.3175, 0.4084, 0.7758], ["O", 0.3558, 0.1396, 0.04], ["N", 0.0995, 0.608, 0.8557], ["La", 0.713, 0.4657, 0.6354], ["O", 0.0978, 0.2543, 0.022], ["La", 0.5168, 0.9087, 0.2181], ["O", 0.9788, 0.0204, 0.3022], ["O", 0.1442, 0.7871, 0.6215], ["O", 0.2433, 0.829, 0.9698], ["O", 0.9034, 0.2765, 0.7849], ["La", 0.0074, 0.3198, 0.6097], ["La", 0.7384, 0.7481, 0.157], ["N", 0.6308, 0.6424, 0.5749], ["O", 0.3263, 0.9083, 0.2733], ["O", 0.3096, 0.6199, 0.4203], ["N", 0.6662, 0.9336, 0.0924], ["La", 0.6778, 0.1385, 0.1345], ["La", 0.4648, 0.1219, 0.8863], ["N", 0.3803, 0.8182, 0.5791], ["N", 0.9247, 0.7538, 0.0645], ["La", 0.2765, 0.4045, 0.4052], ["Lu", 0.9991, 0.8695, 0.2032], ["La", 0.8059, 0.4392, 0.1742], ["N", 0.6585, 0.144, 0.912], ["La", 0.7738, 0.3036, 0.9091], ["La", 0.0029, 0.9383, 0.6463], ["O", 0.3389, 0.4256, 0.5824], ["La", 0.2713, 0.6237, 0.9531], ["N", 0.1593, 0.0034, 0.763], ["La", 0.8071, 0.9589, 0.4022], ["La", 0.295, 0.663, 0.2388], ["Lu", 0.4784, 0.2947, 0.5941], ["O", 0.4521, 0.9648, 0.7801], ["La", 0.7302, 0.9501, 0.9088], ["O", 0.9111, 0.5076, 0.5777], ["O", 0.1489, 0.2746, 0.4956], ["O", 0.4861, 0.6982, 0.2062], ["O", 0.8344, 0.2484, 0.0868], ["O", 0.4539, 0.52, 0.9825], ["La", 0.7538, 0.7834, 0.6576], ["O", 0.7403, 0.487, 0.825], ["O", 0.9303, 0.4897, 0.0326], ["O", 0.1856, 0.017, 0.4827], ["La", 0.5679, 0.5876, 0.8579], ["La", 0.2698, 0.3108, 0.1082], ["La", 0.2335, 0.824, 0.4594], ["O", 0.6985, 0.5697, 0.0509], ["Lu", 0.0261, 0.6091, 0.1435], ["O", 0.246, 0.4172, 0.9455], ["N", 0.6589, 0.2829, 0.5701], ["La", 0.253, 0.9792, 0.0947]]}, "run_times": ["r²SCAN and HSE06 on the channel's crystal in our DFT code (8 atoms): 15 s on 16 vCPUs (AMD EPYC).", "melt, quench and vibrations of the glass with PET-MAD, 6 runs (92 atoms): 1,698 to 2,398 s each on 4 vCPUs (AMD EPYC).", "r²SCAN relaxation of the glass in our DFT code, 6 runs (92 atoms): 297 to 1,045 s each on 16 vCPUs (AMD EPYC).", "levels of the glass in our DFT code, once with HSE06 and twice with dielectric-dependent PBE0, 6 runs (92 atoms): 598 to 1,269 s each on 16 vCPUs (AMD EPYC, Intel Xeon).", "melt and quench of the insulator on the channel with PET-MAD, 10 runs (209 atoms): 446 to 1,494 s each on 16 vCPUs (AMD EPYC, Intel Xeon).", "r²SCAN relaxation of the stack in our DFT code, 10 runs (209 atoms): 234 to 808 s each on 16 vCPUs (AMD EPYC, Intel Xeon)."]}